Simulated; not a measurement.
{"formula": "Mn2CoGe", "space_group": "Imm2", "property": "Bader charges", "method": {"name": "r²SCAN, with Bader's analysis of the density", "program": "our DFT code", "known_error": "In our tests on over 100 crystals, our DFT code's and VASP's mean charges of an element differed by 0.01 e in the median, and by about 0.3 e at most, in perchlorates, where our DFT code's match a calculation with all the electrons."}, "notes": ["A Bader charge is not an oxidation state: in a salt it's usually smaller, and in an alloy it also counts how the atoms share the space.", "Our own script averages the atoms' charges, and gives any maximum of the density on a bond between two like atoms of a non-metal or metalloid to those atoms.", "Electrons between the atoms, as in an electride, count as an atom's unless the density has a maximum there.", "The remaining notes are on the crystal's structure and ground state.", "r²SCAN puts the magnetic metals Cr, Fe and Co too low in energy beside many of their compounds, so one that has been made can seem unstable, most of all where that element is among its competing phases.", "r²SCAN can give a metal moments that are too large, or that the real one lacks, and can choose the wrong order.", "r²SCAN's large moments on Mn made several metals' volumes over 5% too large in our tests."], "caution": "The crystal's structure or ground state is in some doubt; see the notes after the results.", "values": {"mean_charges_e": {"Mn": 0.42, "Co": -0.22, "Ge": -0.62}, "mean_basin_volumes_Å3": {"Mn": 11.6, "Co": 12.8, "Ge": 16.4}}, "structure": {"cell": {"a": 3.333, "b": 3.971, "c": 7.92}, "sites": [["Mn", "2a", 0, 0, 0], ["Mn", "2b", 0, 0.5, 0.2506], ["Co", "2a", 0, 0, 0.5024], ["Ge", "2b", 0, 0.5, 0.7565]], "relaxed_in": "r²SCAN", "starting_structure": "a calculated one from the Materials Project"}, "ground_state": {"method": "r²SCAN", "program": "our DFT code", "energy_above_hull_meV_per_atom": 76, "magnetic_order": "antiferromagnetic"}, "notes_on_the_results": {"notes": ["The remaining notes are on the crystal's structure and ground state.", "The crystal's relaxation began in space group F-43m with 4 atoms in the primitive cell, and didn't keep that symmetry.", "Against the structure on which the magnetic orders were first compared, the lowest one's relaxation strains the crystal by up to 27.9%."]}, "run_times": {"this_property": ["Our DFT code, r²SCAN single point with Bader charges (8 atoms, 840 k-points, spin-polarised): 80 s on 16 vCPUs (AMD EPYC)."]}}